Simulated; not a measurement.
{"formula": "Sr2AlVO5", "space_group": "Ima2", "property": "electronic permittivity and Born charges", "method": {"name": "HSE06 perturbation theory, with the ions held, on the structure from r²SCAN+U (U = 1 eV on V), in its magnetic order", "program": "dft", "known_error": "In our tests of HSE06 on 15 magnetic insulators, beside four in which it gave no value or didn't finish, the electronic permittivity was typically 6% from the measured one, and no crystal's mean error was much over 10%, except in two compounds of Eu, whose values were 20 and 51% too high."}, "notes": ["The indices and the reflectance, at normal incidence, hold well below the gap and above the vibrations, and the polarisability is by Clausius and Mossotti's relation. A single permittivity is a mean over directions, and the single index and the reflectance follow from the mean electronic permittivity. The principal indices are listed lowest first, and the birefringence is their spread.", "Tensors have x along a and y in the plane of a and b, and a Born tensor is that of the atom at its site's listed position, with a row for each direction of the field. An element's sites are numbered in the structure's order.", "The structure's stability wasn't tested in HSE06.", "The remaining notes are on the crystal's structure and ground state.", "In our tests on oxides, the gap in r²SCAN with a U missed measured ones by 0.5 eV on average, and was about as often too wide as too narrow.", "r²SCAN+U can choose the wrong magnetic order, or give one to a crystal that really has none."], "caution": "Some of these results are doubtful; see the notes after them.", "structure": {"cell": {"a": 14.97, "b": 5.721, "c": 5.501}, "sites": [["Sr", "8c", 0.1136, 0.0183, 0], ["Al", "4b", 0.25, 0.5737, 0.023], ["V", "4a", 0, 0, 0.4948], ["O", "4b", 0.25, 0.6802, 0.3263], ["O", "8c", 0.0098, 0.7481, 0.2478], ["O", "8c", 0.1461, 0.0606, 0.4833]], "relaxed_in": "r²SCAN+U (U = 1 eV on V)", "starting_structure": "a guess, made by putting other elements into another crystal's structure, and relaxing or resizing it with learned potentials"}, "values": {"electronic_permittivity": 3.63, "refractive_index": 1.91, "principal_refractive_indices": [1.827, 1.935, 1.954], "birefringence": 0.127, "reflectance_below_the_gap": 0.097, "electronic_polarisability_Å3_per_formula_unit": 13.1, "electronic_permittivity_tensor": [[3.34, 0, 0], [0, 3.82, 0], [0, 0, 3.74]], "born_charges_e": [{"site": "Sr", "mean": 2.45, "tensor": [[2.28, -0.06, -0.07], [-0.08, 2.59, 0.03], [-0.05, 0.04, 2.49]]}, {"site": "Al", "mean": 2.6, "tensor": [[3.1, 0, 0], [0, 2.25, -0.03], [0, -0.07, 2.44]]}, {"site": "V", "mean": 3.84, "tensor": [[2.52, 0.01, 0], [-0.21, 4.65, 0], [0, 0, 4.35]]}, {"site": "O1", "mean": -2.05, "tensor": [[-2.04, 0, 0], [0, -1.87, -0.38], [0, -0.41, -2.24]]}, {"site": "O2", "mean": -2.57, "tensor": [[-1.44, -0.01, -0.01], [0, -3.23, -0.95], [0, -1.03, -3.05]]}, {"site": "O3", "mean": -2.08, "tensor": [[-2.63, 0.28, -0.06], [0.23, -1.88, 0.01], [-0.07, 0.02, -1.72]]}]}, "ground_state": {"method": "r²SCAN+U", "program": "dft", "energy_above_hull_meV_per_atom": 0, "magnetic_order": "antiferromagnetic"}, "notes_on_the_results": {"notes": ["Where the gap without exact exchange is narrow or closed, as it is here, HSE06's electronic permittivity can be far off."]}, "run_times": {"this_property": ["HSE06 single point (18 atoms, 32 k-points, spin-polarised): 2.9 min on 16 vCPUs (AMD EPYC).", "HSE06 DFPT permittivity and Born charges with their ground state (18 atoms, 32 k-points, further k-points of its own for the field's response, spin-polarised): 10 min on 32 vCPUs (Intel Xeon).", "Together these used 6.2 vCPU-hours."]}}